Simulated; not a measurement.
{"formula": "CaMn3V4O12", "space_group": "C2/m", "property": "core-level shift in X-ray photoemission", "of": {"line": "Ca 2p", "reference": "calcium, in space group 225"}, "method": {"name": "r²SCAN without a U or spin–orbit coupling, with a core electron lifted to the Fermi level on one atom in a supercell of 80 atoms, and the valence electrons relaxed (ΔSCF). Our own script subtracts the reference crystal's result", "program": "VASP 6.6.1", "known_error": "Our only tests on magnets were ten lines of Fe, Co, Ni, NiO, Co₃Sn₂S₂, CuBi₂O₄ and VN (to which r²SCAN gives moments), of which divalent Cu's lay 1.5 eV below the measured one, and the others from 0.7 below to 0.4 above, while in ionic oxides without moments most lines were about 1 eV too high."}, "notes": ["A positive shift is a higher binding energy than the reference's. The initial-state part is from the level's depth in the ground state, and the screening part is positive where the hole is screened less well than in the reference. Satellites, vibrations and surfaces are left out.", "The level's depth is from the crystal's own cell, and the screening part from two runs of the supercell with the same settings, with the hole and without. There the hole's atom is a species of its own, and the others may have softer PAW files.", "The reference was calculated at its measured structure.", "The remaining notes are on the crystal's structure and ground state.", "r²SCAN+U can choose the wrong magnetic order, or give one to a crystal that really has none.", "With a U, an order of the d orbitals can distort a crystal far more than it really does."], "caution": "Some of these results are doubtful; see the notes after them.", "values": {"binding_energy_from_the_fermi_level_eV": 346.3, "binding_energy_shift_eV": 0.1, "initial_state_part_eV": -1.6, "screening_part_eV": 1.7, "counted_from": "the Fermi level", "reference_counted_from": "the Fermi level"}, "structure": {"cell": {"a": 10.417, "b": 7.455, "c": 7.36, "beta": 134.71}, "sites": [["Ca", "2a", 0, 0, 0], ["Mn", "2b", 0, 0.5, 0], ["Mn", "2c", 0, 0, 0.5], ["Mn", "2d", 0, 0.5, 0.5], ["V", "4e", 0.25, 0.25, 0], ["V", "4f", 0.25, 0.25, 0.5], ["O", "4i", 0.3083, 0, 0.129], ["O", "4i", 0.3106, 0, 0.4937], ["O", "8j", 0.0026, 0.1786, 0.3067], ["O", "8j", 0.1824, 0.3032, 0.1745]], "relaxed_in": "r²SCAN+U (U = 1.7 eV on Mn and 1 eV on V)", "starting_structure": "a calculated one from the Materials Project"}, "ground_state": {"method": "r²SCAN+U", "program": "our DFT code", "energy_above_hull_meV_per_atom": 25, "magnetic_order": "ferromagnetic", "kind_of_order_is_decided_in_this_method": false}, "notes_on_the_results": {"notes": ["The spins were started in the crystal's ferromagnetic order, but without its U. The reference, calcium, is calculated with no moments allowed, so any shift includes what the moments themselves do.", "A magnetic oxide or halide that has no gap here may be a false metal, whose orbitals can rearrange throughout the supercell once the hole lowers the symmetry, and so make the hole too cheap. A cell of 40 atoms gives the same cost within 0.1 eV, which shows no sign of such a rearrangement. It doesn't tell whether the real crystal has a gap.", "The remaining notes are on the crystal's structure and ground state.", "The crystal's relaxation began in space group Im-3 with 20 atoms in the primitive cell, and didn't keep that symmetry.", "The crystal comes out as a metal with its U, which suits insulators: a U favours moments, and an order of charges or orbitals that would open a gap can be missed."]}, "run_times": {"this_property": ["VASP, r²SCAN ground state with its core levels, 2 runs: 11 s (1 atom, 17×17×17 k-mesh) and 47 min (20 atoms, 500 k-points, spin-polarised) on 16 vCPUs.", "VASP, r²SCAN ΔSCF core-level binding energy from a ground state and a core-hole run, 3 runs: from 15 min (27 atoms, 3×3×3 k-mesh) to 53 min (80 atoms, 3×3×3 k-mesh, spin-polarised) on 16 vCPUs, summing to 85 min.", "Together these used 35 vCPU-hours.", "Its runs, timed or not, include those on its reference."]}}